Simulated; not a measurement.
{"formula": "RbBaUS4", "space_group": "I4mm", "property": "magnetic ordering temperature, exchange couplings and magnons", "method": {"name": "r²SCAN linear response, with a classical Monte Carlo", "program": "The DFT code and UppASD 6.0.2", "known_error": "Our tests had too few crystals with such spins to give its error."}, "notes": ["These values belong to the calculated collinear order, which may well not be the real one, and another order would have others.", "The spins are turned slightly, with all the electrons free to relax, and the energy is mapped on E = −Σ J e·e over pairs of unit vectors, so a positive J favours parallel spins.", "The response is on a k-mesh of 48 points, with 152 empty bands and a smearing of 0.05 eV.", "The Curie–Weiss temperature is much rougher than an ordering temperature, and can have the wrong sign where couplings compete.", "With the same couplings, quantum spins S would have mean-field and Curie–Weiss temperatures (S + 1)/S times as large as these classical ones.", "The remaining notes are on the crystal's structure and ground state.", "A partly filled 5f shell has several states in r²SCAN, and a calculation can end in one that is up to 0.1 eV per atom above the lowest, with another gap and another ranking of the magnetic orders.", "The ground state's moments on uranium are the spins alone, without the orbital moments that spin–orbit coupling brings. The real moments on uranium, and their order, may be quite different, or they may vanish.", "r²SCAN puts the filled 5f levels of uranium too high and the empty ones too low, so the real gap may be much wider than r²SCAN's.", "With spin–orbit coupling a gap in r²SCAN+rVV10 is usually too narrow, so it needn't be nearer the real one than the gap without.", "r²SCAN+rVV10 can choose the wrong magnetic order, or give one to a crystal that really has none."], "caution": "Some of these results are doubtful; see the notes after them.", "values": {"neel_temperature_K": null}, "structure": {"cell": {"a": 5.184, "c": 15.912}, "sites": [["Rb", "2a", 0, 0, 0], ["Ba", "2a", 0, 0, 0.284], ["U", "2a", 0, 0, 0.6396], ["S", "2a", 0, 0, 0.4807], ["S", "2a", 0, 0, 0.8008], ["S", "4b", 0, 0.5, 0.1491]], "relaxed_in": "r²SCAN+rVV10", "starting_structure": "a calculated one from the Alexandria database"}, "ground_state": {"method": "r²SCAN+rVV10", "program": "dft", "energy_above_hull_meV_per_atom": 5, "magnetic_order": "antiferromagnetic", "kind_of_order_is_decided_in_this_method": false}, "notes_on_the_results": {"notes": ["Because of the f moments of U, none of the figures below is given as a value.", "In this calculation it is an insulator. Its spins are U 1.03 μB, with what they induce around them. Spin–orbit coupling is left out, and the functional describes the f moments of U badly, so what follows may be far from the truth.", "The chief couplings in meV, each with the first atom's number of such neighbours and how their spins lie: U–U −3.40 (4 at 5.18 Å, opposed), −0.04 (4 at 7.33 Å, parallel), −0.02 (8 at 8.76 Å, half opposed), −0.20 (4 at 10.37 Å, parallel).", "All of one atom's couplings add up to: U +13.0 meV. In such a sum each counts as positive where it favours this order. The model fades them out between 7 and 14 Å, and each sum is of the faded ones, though the chief couplings are given whole. In the model, parallel spins lie 14 meV per spin above this order, with the structure held.", "In the model this order is stable against every small turn, so no spiral, canting or other order lies lower.", "In a classical Monte Carlo (UppASD) it orders at 19 K, against 50 K in mean field. In one direction its order has next to no stiffness, since its layers or chains are hardly coupled or since couplings cancel, and a lone layer or chain of such spins never quite orders. So the Monte Carlo's figure is only an estimate: the temperature at which the order spreads across the finite sample that was simulated, or across one of its layers. Whether and where the real crystal orders would depend on its anisotropy and on quantum fluctuations, which are left out. The Curie–Weiss temperature is −55 K for these classical spins.", "Magnons, by UppASD's linear spin-wave theory without anisotropy: their band is 26 meV wide, and long waves travel at 14 km/s in the fastest direction and 1.2 in the slowest.", "In our tests this response put near neighbours' couplings up to about 4 meV too far in favour of the order that it started from. With couplings as weak as these, that can decide whether the order is stable, and raise its temperature and its magnons' energies and speeds.", "The remaining notes are on the crystal's structure and ground state.", "Its orders lie further apart than couplings of spins could put them, mostly by their fillings of the 5f orbitals, so the order is in doubt."]}, "run_times": {"this_property": ["r²SCAN single point (14 atoms, 36 k-points, spin-polarised, light settings): 28 s on 4 vCPUs (Intel Xeon).", "r²SCAN single point with exchange couplings (14 atoms, 48 k-points, spin-polarised): 5.3 min on 32 vCPUs (Intel Xeon).", "UppASD, classical Heisenberg Monte Carlo temperature scan with the model's ground state and spin waves (2 spins and 52 couplings per cell, supercells of some thousands of spins): 27 s on 16 vCPUs (AMD EPYC).", "Together these used 3.0 vCPU-hours."]}}